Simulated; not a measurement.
{"formula": "TiNBr", "space_group": "Pmmn", "property": "one free layer's structure and bands, and the energy to peel it off the crystal", "method": {"name": "r²SCAN+rVV10, with HSE06 for the gap that is marked so", "program": "dft", "known_error": "In our tests its exfoliation energies lay within the wide scatter of measurements for three crystals and 35% under the one measurement for a fourth, the gaps of 11 monolayers were on average a fifth narrower than tunnelling spectra give on a substrate (which itself narrows them), and the ionisation energies of three dichalcogenides were within 0.15 eV of the usual values on a substrate, so that with the narrow gaps their affinities came out 0.4 to 0.6 eV too large, while wide-gap BN's ionisation energy was 1.5 eV too small. Those tests were all without HSE06."}, "notes": ["The layer's values leave out spin–orbit coupling.", "The shortest contact between the crystal's layers is Br–Br.", "The layer was relaxed with about 14 Å of vacuum between its images, keeping its symmetry, and wasn't tested for distortions or unstable vibrations. Its cell is converged to about 0.3% by its stress, with any steps made between relaxations in fixed cells.", "The space group and the ground state are the bulk crystal's, as are the sizes of the errors in the later notes, though their warnings about the method hold for the layer too."], "caution": "Some of these results are doubtful; see the notes after them.", "structure": {"free_layer": {"layer_group_in_its_standard_setting": "pmmn", "cell": {"a": 3.354, "b": 3.913, "gamma": 90.0}, "columns": ["element", "x", "y", "height_Å"], "atoms": [["Ti", 0.75, 0.75, -0.753], ["Ti", 0.25, 0.25, 0.753], ["N", 0.75, 0.25, -0.34], ["N", 0.25, 0.75, 0.34], ["Br", 0.25, 0.75, -2.737], ["Br", 0.75, 0.25, 2.737]], "relaxed_in": "r²SCAN+rVV10"}, "bulk_crystal": {"origin_choice": 2, "cell": {"a": 3.354, "b": 3.913, "c": 8.333}, "sites": [["Ti", "2a", 0.25, 0.25, 0.0903], ["N", "2b", 0.25, 0.75, 0.041], ["Br", "2b", 0.25, 0.75, 0.6718]], "relaxed_in": "r²SCAN+rVV10", "starting_structure": "a measured one from the Crystallography Open Database"}}, "values": {"exfoliation_energy_meV_per_Å2": 15.9, "exfoliation_energy_meV_per_atom": 35, "layer_band_gap_eV": 0.9, "layer_gap_is_direct": true, "layer_valence_top_at": "Γ", "layer_conduction_bottom_at": "Γ", "layer_band_gap_hse06_eV": 1.6, "layer_ionisation_energy_eV": 6.57, "layer_electron_affinity_eV": 5.67, "layer_magnetic_order": "none", "layer_thickness_between_outermost_nuclei_Å": 5.47, "layer_strain_when_freed_percent": 0.0, "layer_spacing_in_the_crystal_Å": 8.33, "shortest_contact_between_layers_Å": 3.85}, "ground_state": {"method": "r²SCAN+rVV10", "program": "dft", "energy_above_hull_meV_per_atom": 0, "magnetic_order": "none"}, "notes_on_the_results": {"notes": ["Where the edges lie is less sure than the gap, since other valleys may come close.", "In HSE06, by the DFT code, at the same positions and without spin–orbit coupling, the layer's gap is 1.60 eV, direct or nearly so. The crystal's gap in HSE06 is 1.60 eV.", "The remaining notes are on the crystal's structure and ground state.", "At its size, the gap in r²SCAN+rVV10 is typically 20 to 40% too narrow, by our tests, and can be under half the real one."]}, "run_times": {"this_property": ["r²SCAN+rVV10 single point, 5 runs (6 atoms): from 5 s to 9 s (both of those: 360 k-points) on 4 vCPUs (AMD EPYC), summing to 39 s.", "r²SCAN+rVV10 relaxation in a fixed cell, 3 runs (6 atoms, 72 k-points, cell with vacuum): from 7 s (3 steps) to 15 s (5 steps) on 4 vCPUs (AMD EPYC), summing to 36 s.", "r²SCAN+rVV10 single point with band energies (6 atoms, 72 k-points, bands at 114 k-points, cell with vacuum): 9 s on 16 vCPUs (AMD EPYC).", "r²SCAN+rVV10 single point with band energies (6 atoms, 72 k-points, bands at 10 k-points, cell with vacuum): 11 s on 4 vCPUs (AMD EPYC).", "HSE06 single point, 2 runs (6 atoms): 9 s (128 k-points) and 12 s (70 k-points) on 16 vCPUs (AMD EPYC).", "Together these used 14 vCPU-minutes."]}}